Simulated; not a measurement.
{"formula": "BaSn5Te6", "space_group": "C2/m", "property": "Bader charges", "method": {"name": "r²SCAN+rVV10, with Bader's analysis of the density", "program": "our DFT code", "known_error": "In our tests on over 100 crystals, our DFT code's and VASP's mean charges of an element differed by 0.01 e in the median, and by about 0.3 e at most, in perchlorates, where our DFT code's match a calculation with all the electrons."}, "notes": ["A Bader charge is not an oxidation state: in a salt it's usually smaller, and in an alloy it also counts how the atoms share the space.", "Our own script averages the atoms' charges, and gives any maximum of the density on a bond between two like atoms of a non-metal or metalloid to those atoms.", "The values leave out spin–orbit coupling.", "The remaining notes are on the crystal's structure and ground state.", "Without spin–orbit coupling, a narrow gap in r²SCAN+rVV10 of a compound of Sb, Te, Hg or Tl can be too wide as well as too narrow.", "With spin–orbit coupling a gap in r²SCAN+rVV10 is usually too narrow, so it needn't be nearer the real one than the gap without."], "structure": {"cell": {"a": 7.958, "b": 13.688, "c": 7.897, "beta": 109.41}, "sites": [["Ba", "2a", 0, 0, 0], ["Sn", "2d", 0, 0.5, 0.5], ["Sn", "4g", 0, 0.3349, 0], ["Sn", "4h", 0, 0.1647, 0.5], ["Te", "4i", 0.267, 0, 0.747], ["Te", "8j", 0.2378, 0.3254, 0.7396]], "relaxed_in": "r²SCAN+rVV10", "starting_structure": "a calculated one from the Alexandria database"}, "values": {"mean_charges_e": {"Ba": 1.36, "Sn": 0.7, "Te": -0.81}, "mean_basin_volumes_Å3": {"Ba": 28.0, "Sn": 26.7, "Te": 40.7}}, "ground_state": {"method": "r²SCAN+rVV10", "program": "our DFT code", "energy_above_hull_meV_per_atom": 41, "magnetic_order": "none"}, "run_times": {"this_property": ["Our DFT code, r²SCAN+rVV10 single point with Bader charges (12 atoms, 96 k-points): 21 s on 16 vCPUs (AMD EPYC)."]}}